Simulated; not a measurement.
{"formula": "CsPb2F5", "space_group": "I4/mmm", "property": "effective masses", "method": {"name": "r²SCAN+rVV10 without spin–orbit coupling or phonons, as the bare bands' conductivity masses, averaged over each edge's carriers at 300 K", "program": "The DFT code and BoltzTraP2 26.3.1", "known_error": "Without spin–orbit coupling, masses in compounds of Tl, Pb, Bi, Po or At can be far off, and in our tests on two lead chalcogenides were about four times the measured ones or more."}, "notes": ["A carrier's mass is the harmonic mean over directions.", "The distance to the next band is the least at one k-point, among the states within 0.1 eV of the edge.", "Spin–orbit coupling on its heavy atoms can change the masses markedly.", "Values are capped at 50 mₑ. A heavier mass is only rough, and the interpolation's noise can make it far too light.", "Coordinates of k are in the reciprocal axes of the conventional cell.", "The remaining notes are on the crystal's structure and ground state.", "Without spin–orbit coupling, the gap in r²SCAN+rVV10 of a halide of Tl or Pb is typically about 10% too narrow.", "With spin–orbit coupling a gap in r²SCAN+rVV10 is usually too narrow, so it needn't be nearer the real one than the gap without."], "structure": {"cell": {"a": 4.701, "c": 13.461}, "sites": [["Cs", "2a", 0, 0, 0], ["Pb", "4e", 0, 0, 0.3281], ["F", "2b", 0, 0, 0.5], ["F", "8g", 0, 0.5, 0.1403]], "relaxed_in": "r²SCAN+rVV10", "starting_structure": "a calculated one from the Alexandria database"}, "values": {"electron_mass_mₑ": 0.43, "electron_masses_by_direction_mₑ": {"in the ab plane": 0.34, "along c": 0.98}, "electron_density_of_states_mass_mₑ": 0.78, "effective_density_of_conduction_states_at_300_K_per_cm3": 1.7e+19, "conduction_bottom_at": "zone-boundary point k = (0.5, 0.5, 0)", "distance_to_the_next_conduction_band_eV": 0.21, "hole_mass_mₑ": 1.0, "hole_masses_by_direction_mₑ": {"in the ab plane": 0.7, "along c": "over 50"}, "hole_density_of_states_mass_mₑ": 2.7, "effective_density_of_valence_states_at_300_K_per_cm3": 1.1e+20, "valence_top_at": "zone-boundary point k = (0.5, 0.5, 0)", "distance_to_the_next_valence_band_eV": 0.03}, "ground_state": {"method": "r²SCAN+rVV10", "program": "dft", "energy_above_hull_meV_per_atom": 15, "magnetic_order": "none"}, "notes_on_the_results": {"notes": ["Holes, whose edge lies at the zone-boundary point k = (0.5, 0.5, 0): 0.70 mₑ in the ab plane and 110 along c, with a harmonic mean of 1.04. Their density-of-states mass, with all bands and valleys, is 2.74 mₑ. At the edge's own wavevector, the next band lies 0.06 eV lower. Among the states within 0.1 eV of the edge, that vertical distance falls to about 0.03 eV."]}, "run_times": {"this_property": ["r²SCAN+rVV10 single point with band energies, 2 runs (8 atoms, 75 k-points): 6 s (bands at 1 k-point) and 10 s (bands at 48 k-points) on 4 vCPUs (Intel Xeon).", "r²SCAN+rVV10 single point with band energies, 5 runs (8 atoms, 75 k-points): from 3 s (bands at 170 k-points) to 10 s (bands at 141 k-points) on 16 vCPUs, summing to 25 s.", "BoltzTraP2, band interpolation and Boltzmann transport (8 atoms, 4 bands, 480 irreducible k-points): 15 s on 4 vCPUs (AMD EPYC).", "Together these used 8.7 vCPU-minutes."]}}